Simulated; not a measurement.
{"formula": "Ge2Br3F", "space_group": "C2/m", "property": "electric field gradients and quadrupole couplings", "method": {"name": "r²SCAN+rVV10", "program": "dft", "known_error": "In our tests on 74 crystals, 83 quadrupole couplings of various elements lay typically 10% from the measured ones, and within 25% four times in five, though small ones can be far off."}, "notes": ["The gradients are for atoms at rest. Vzz is the tensor's principal value of largest size. A coupling is the size of eQVzz/h, for the isotope's tabulated quadrupole moment Q (Stone, IAEA, INDC(NDS)-0833, 2021). A site's number counts its element's sites in the structure's order.", "The remaining notes are on the crystal's structure and ground state.", "The gap of a halide in r²SCAN+rVV10 is typically 25 to 35% too narrow, by our tests."], "caution": "The crystal's structure or ground state is in some doubt; see the notes after the results.", "values": {"sites": {"Ge1": {"Vzz_1e21_V_per_m2": -7.33, "asymmetry": 0.07, "isotope": "73Ge", "quadrupole_coupling_size_MHz": 34.7, "highest_NQR_line_MHz": 5.79}, "Ge2": {"Vzz_1e21_V_per_m2": -12.0, "asymmetry": 0.11, "isotope": "73Ge", "quadrupole_coupling_size_MHz": 56.7, "highest_NQR_line_MHz": 9.44}, "Br1": {"Vzz_1e21_V_per_m2": 36.9, "asymmetry": 0.28, "Vzz_axis": "towards a neighbouring Ge", "isotope": "79Br", "quadrupole_coupling_size_MHz": 276, "highest_NQR_line_MHz": 140}, "Br2": {"Vzz_1e21_V_per_m2": -21.0, "asymmetry": 0.27, "Vzz_axis": "at 90° to its shortest bond (to Ge)", "isotope": "79Br", "quadrupole_coupling_size_MHz": 157, "highest_NQR_line_MHz": 79.3}, "Br3": {"Vzz_1e21_V_per_m2": -26.9, "asymmetry": 0.45, "Vzz_axis": "at 88° to its shortest bond (to Ge)", "isotope": "79Br", "quadrupole_coupling_size_MHz": 200, "highest_NQR_line_MHz": 104}, "F": {"Vzz_1e21_V_per_m2": 11.4, "asymmetry": 0.26}}}, "structure": {"cell": {"a": 21.256, "b": 3.927, "c": 8.977, "beta": 112.41}, "sites": [["Ge", "4i", 0.0966, 0, 0.3282], ["Ge", "4i", 0.3603, 0, 1.0118], ["Br", "4i", 0.0294, 0, 0.8093], ["Br", "4i", 0.2218, 0, 0.1596], ["Br", "4i", 0.403, 0, 0.4744], ["F", "4i", 0.4013, 0, 0.8652]], "relaxed_in": "r²SCAN+rVV10", "starting_structure": "a calculated one from the Alexandria database"}, "ground_state": {"method": "r²SCAN+rVV10", "program": "dft", "energy_above_hull_meV_per_atom": 72, "magnetic_order": "none"}, "notes_on_the_results": {"notes": ["By Löwdin's projections, Br1's p orbital along the axis of Vzz holds 1.51 electrons, and the two across it 1.88 each on average; Br2's p orbital along the axis of Vzz holds 1.90 electrons, and the two across it 1.69 each on average; Br3's p orbital along the axis of Vzz holds 1.93 electrons, and the two across it 1.66 each on average. These counts move charge from anions to cations, so they compare only between sites with like neighbours, and to about 0.03 electron. In our tests such counts followed large changes of a gradient, but not always those of about 10%.", "The remaining notes are on the crystal's structure and ground state.", "The crystal's relaxation moved far from the starting structure."]}, "run_times": {"this_property": ["r²SCAN+rVV10 single point with electric field gradients (12 atoms, 120 k-points): 13 s on 16 vCPUs (Intel Xeon).", "r²SCAN+rVV10 single point (12 atoms, 120 k-points): 11 s on 16 vCPUs (Intel Xeon).", "Together these used 6.4 vCPU-minutes."]}}